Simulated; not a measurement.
{"formula": "Cs2RbBi", "space_group": "P6_3/mmc", "property": "relaxed structure and formation energy", "method": {"name": "r²SCAN+rVV10", "program": "dft"}, "notes": ["A learned potential took the relaxation's first steps, and DFT finished it. No distortion of lower symmetry was looked for, except any that an order of spins or orbitals brings, so the crystal may be unstable against one.", "The hull is built from a list of measured and predicted phases of these elements, in the same method. Most of those were relaxed by a learned potential and then loosely by DFT, which in a few left the potential's cell as it was.", "Without spin–orbit coupling, which lowers free atoms of Tl, Pb, Bi and Po, the cohesive energy is too high.", "The formation energy is relative to bcc Cs, bcc Rb and rhombohedral Bi.", "Our list of phases has no other structure of this formula, so none was compared.", "Without spin–orbit coupling, the gap in r²SCAN+rVV10 of a compound of Pb, Bi or Po can be far wider than the real one, as it is in PbTe and Bi₂Te₃.", "With spin–orbit coupling a gap in r²SCAN+rVV10 is usually too narrow, so it needn't be nearer the real one than the gap without."], "caution": "Some of these results are doubtful; see the notes after them.", "values": {"formation_energy_eV_per_atom": -0.517, "energy_above_hull_meV_per_atom": 15, "cohesive_energy_eV_per_atom": 1.75, "band_gap_eV": 0.17, "gap_is_direct": false, "least_direct_gap_eV": 0.39, "density_g_per_cm3": 4.31, "volume_Å3_per_atom": 53.92, "magnetic_order": "none", "formation_energy_with_spin_orbit_eV_per_atom": -0.515, "band_gap_with_spin_orbit_eV": 0.0, "states_at_fermi_level_with_spin_orbit_per_eV_per_atom": null, "dimensions_of_bonding": 3, "is_polar": false, "nearest_neighbours_Å": {"Rb–Bi": 3.73, "Cs–Cs": 3.95}, "neighbours": {"Cs": "4 Cs (1 at 3.95 and 3 at 4.24 Å), 4 Bi (1 at 3.98 and 3 at 4.22 Å) and 3 Rb at 4.22 Å", "Rb": "3 Bi at 3.73 Å and 6 Cs at 4.22 Å", "Bi": "3 Rb at 3.73 Å and 8 Cs (2 at 3.98 and 6 at 4.22 Å)"}, "lowest_mixture_of_other_formulas": [{"formula": "Cs3Bi", "space_group": "Fm-3m", "share_of_atoms": 0.5, "formation_energy_eV_per_atom": -0.538, "structure_is_from": "the Materials Project"}, {"formula": "CsRb2Bi", "space_group": "Fm-3m", "share_of_atoms": 0.5, "formation_energy_eV_per_atom": -0.526, "structure_is_from": "the Materials Project"}], "energy_above_that_mixture_meV_per_atom": 15}, "structure": {"cell": {"a": 6.466, "c": 11.914}, "sites": [["Cs", "4f", "1/3", "2/3", 0.5841], ["Rb", "2b", 0, 0, 0.25], ["Bi", "2c", "1/3", "2/3", 0.25]], "relaxed_in": "r²SCAN+rVV10", "before_relaxation": {"source": "a calculated one, made by putting other elements into a structure from the Materials Project or the Crystallography Open Database and relaxing it with the learned potential PET-OMat", "space_group": "P6_3/mmc", "cell": {"a": 6.64, "c": 12.212}, "sites": [["Cs", "4f", "1/3", "2/3", 0.5828], ["Rb", "2b", 0, 0, 0.25], ["Bi", "2c", "1/3", "2/3", 0.25]]}}, "notes_on_the_results": {"notes": ["The values with spin–orbit coupling rest on a further run, with no atom moved. All the others leave it out. Its states at the Fermi level have no value with spin–orbit coupling, since the mesh of k-points doesn't resolve so few.", "With a gap as narrow as this crystal's, r²SCAN+rVV10 can put the wrong valley lowest, as it does in Ge.", "The relaxed crystal is itself among the listed phases, one from OQMD.", "No moments survive from a start with parallel spins.", "The band gap is indirect, from M to Γ. The least direct gap lies at Γ.", "With spin–orbit coupling it has no gap, as the valence and conduction bands touch."], "on_the_method": {"known_error": "On compounds with a large volume per atom in our tests, it missed measured formation enthalpies by 0.06 eV per atom and volumes by 1.7% on average. Its competing phases and elements may have used any of our builds. Put on one zero, their energies agreed within 0.13 meV per atom in nine of ten, but about one magnetic run in fifty ended in another state."}}, "run_times": {"relaxation_and_ground_state": ["The learned potential PET-MAD, first guess at the structure, which DFT may not use (8 atoms): 15 s on 4 vCPUs (Intel Xeon).", "r²SCAN+rVV10 single point, 4 runs (8 atoms): from 8 s (48 k-points, light settings) to 17 s (32 k-points, spin-polarised) on 4 vCPUs (Intel Xeon), summing to 51 s.", "r²SCAN+rVV10 relaxation, 2 runs (8 atoms): 6 s (75 k-points, 5 steps) and 6 s (144 k-points, 3 steps) on 16 vCPUs (AMD EPYC).", "r²SCAN+rVV10 single point with band energies (8 atoms, 75 k-points, bands at 56 k-points): 8 s on 16 vCPUs (AMD EPYC).", "r²SCAN+rVV10 single point with band energies (8 atoms, 75 k-points, bands at 18 k-points): 19 s on 4 vCPUs (Intel Xeon).", "r²SCAN+rVV10+SOC single point with band energies (8 atoms, 48 k-points, bands at 10 k-points): 7 s on 16 vCPUs (AMD EPYC).", "r²SCAN+rVV10+SOC single point with density of states (8 atoms, 75 k-points, 600-point k-mesh for the density of states): 47 s on 16 vCPUs (AMD EPYC).", "Together these used 25 vCPU-minutes."]}}